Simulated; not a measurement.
{"formula": "Sc2SbAs", "space_group": "P6_3/mmc", "property": "barrier to an atom's migration", "of": {"atom": "Sc", "mechanism": "interstitial", "path": "the easiest that leads in all three directions"}, "method": {"name": "r²SCAN in a supercell, on paths from nudged elastic bands in the learned potential PET-MAD", "program": "The DFT code, with UPET 0.3.1 and ASE 3.30 for the paths", "known_error": ""}, "notes": ["The barrier is the least energy, above the lowest form of one isolated interstitial, at which the hops that were found join into one network in three directions. The energy to make the interstitial, its binding to other defects, and zero-point motion are left out.", "The supercell has 72 atoms and repeats every 12.0 Å, with the crystal's lattice held. The interstitial is neutral, since the crystal is a metal.", "The potential's own figures, the hops' lengths and the size corrections come from structures that the learned potential PET-MAD relaxed and DFT didn't. The potential was trained on r²SCAN.", "Each energy has its own size correction, for the strain between the defect and its periodic copies, which the potential finds in a cell of 216 atoms.", "The search follows a limited number of forms and hops, and can miss a lower path.", "Fixed settings of the search for hops, unless a run says otherwise: BFGS relaxes the defect's forms to 0.015 eV/Å or for 150 steps, whichever comes first. Each hop is first relaxed halfway along, in up to 5 of the roomiest ways past the atoms in between. Only hops that may bear on a barrier, and a few more, get a band, by one of those ways. Another way gets one only if its middle lies below that band's top, so a lower way can be missed. A band starts with 5 to 9 images between its ends, and has springs of 1 eV/Å² and the improved tangent. FIRE moves it to 0.3 eV/Å or for 25 steps, and then, with its top image climbing and looser limits for the others, to 0.04 eV/Å or for 80 steps. A band that passes a resting place is split there. A top image that hasn't settled is then moved on its own, by BFGS. A hop is given up if its ends relax to other places, if over 0.12 eV/Å is left on its top image, or if an atom jumps over 2.2 Å between images. In a larger cell BFGS relaxes each form and saddle to 0.01 eV/Å or for 110 steps, with a saddle kept from moving along its unstable mode, or along its band if none is found. It counts as lost there if its fastest atom's distance to one of its 4 nearest neighbours changes by over 0.3 Å. Any band still running 120 minutes into the search is stopped, and so is any relaxation at 180 minutes.", "Fixed settings of the denser bands in PET-MAD: up to 12 hops that still have no saddle, and may decide the easiest path or the barrier that was asked for, get such bands from two starts, and keep the lower. Those have 7 to 35 images between their ends, whatever number the run has set, and springs of 5 eV/Å². FIRE moves them whole for up to 250 steps, and only then do their top images climb, by BFGS. They are given up 220 minutes into the search, and in this potential the search's other two limits on time are 180 minutes longer than usual.", "Fixed settings of DFT's correction of a hop: it takes up to 10 quasi-Newton steps, which start from the potential's force constants and move no atom over 0.2 Å. They end once the next is predicted to change the energy by under 0.02 eV, or 0.06 after the last that is allowed, and that change is added. A saddle whose first forces reach 0.15 eV/Å (rms) is also tested by a step off it, if any step is left.", "The values leave out spin–orbit coupling."], "caution": "Some of these results are doubtful; see the notes after them.", "values": {"barrier_in_all_three_directions_eV": 2.64, "hops_calculated_in_DFT": [{"between": "two like interstitial sites", "atoms_move_by_Å": [2.74, 2.74], "saddle_above_the_lowest_form_eV": 2.12}, {"between": "two like interstitial sites", "atoms_move_by_Å": [5.06, 2.74], "saddle_above_the_lowest_form_eV": 2.64}, {"between": "two like interstitial sites", "atoms_move_by_Å": [5.06, 2.74], "saddle_above_the_lowest_form_eV": 2.64}, {"between": "two like interstitial sites", "atoms_move_in_step": false, "atoms_move_by_Å": [5.06, 4.84], "saddle_above_the_lowest_form_eV": 2.93}], "neighbours_of_the_atom_that_moves_farthest": {"at_the_limiting_saddle": "3 As at 2.47 to 2.67 Å and 2 Sc at 2.64 to 2.83 Å", "nearest_other_atom_there": "Sb at 3.12 Å", "nearest_As_there_had_they_not_moved": "2.15 to 2.67 Å"}, "size_correction_in_the_barrier_eV": -0.01, "by_the_learned_potential_alone": {"barrier_in_all_three_directions_eV": 2.85, "energies_along_the_limiting_hop_without_size_correction_eV": [0.0, 0.64, 2.1, 2.82, 1.95, 2.2, 2.66, 2.87, 1.93, 0.57, 0.02], "limiting_hop_bows_by_Å": 0.9}}, "structure": {"cell": {"a": 3.996, "c": 13.322}, "sites": [["Sc", "4f", "1/3", "2/3", 0.6133], ["Sb", "2c", "1/3", "2/3", 0.25], ["As", "2a", 0, 0, 0]], "relaxed_in": "r²SCAN", "starting_structure": "a calculated one from the Alexandria database"}, "ground_state": {"method": "r²SCAN", "program": "dft", "energy_above_hull_meV_per_atom": 9, "magnetic_order": "none"}, "notes_on_the_results": {"notes": ["As the potential relaxes it, without DFT, the interstitial is at (0.00, 0.00, 0.22), with 3 Sb at 2.62 Å, 1 As at 2.78 Å and 6 Sc at 2.98 to 3.28 Å.", "As the potential relaxes it, the interstitial has equivalent places 0.7 Å apart, which the search counts as one. No saddle was sought for the step between them, so if the path needs that step, the barrier may be higher.", "In the potential, and before any correction for the cell's size, the limiting hop has a resting place on the way, 0.92 eV below the saddle.", "On the potential's interstitial and saddle, r²SCAN found forces of 0.06 eV/Å (rms). Relaxing them in r²SCAN moved atoms by up to 0.15 Å. That took 1 step for the interstitial and 1 step for the saddle.", "Of 8 candidate hops, the potential has a finished band for each. With no correction for the cell's size, it has the limiting hop's top at 2.87 eV. The lowest hop that this calculation left to the potential is one in which 2 atoms move together, by 4.85 and 2.74 Å, with its top at 2.83 eV.", "The limiting hop has another hump, at 2.82 eV in the potential, which DFT didn't calculate, so the barrier may be higher.", "The easiest path, which crosses the crystal in the ab plane, takes 2.12 eV, by a calculation that rests partly on structures which only the potential relaxed.", "In the supercell the potential has 2.30 eV for the saddle that limits its own easiest path, and on the same structures, with no atom moved, a second potential, PET-OMat, has 2.13 eV."]}, "run_times": {"this_property": ["The learned potential PET-MAD, relaxations and nudged elastic bands for an interstitial's hops, then single points of the smaller cell in PET-OMat (73 atoms, at least 8 paths, minima and saddles relaxed again with 217 atoms): 32 min on 16 vCPUs (Intel Xeon).", "The learned potential PET-MAD, finite-difference Hessian to precondition DFT's steps, 5 runs (73 atoms): 48 to 62 s each on 4 vCPUs, summing to 4.4 min.", "r²SCAN single point, 10 runs (73 atoms, 4×4×4 k-mesh): 82 s to 7.0 min each on 16 vCPUs, summing to 39 min.", "Together these used 19 vCPU-hours."]}}